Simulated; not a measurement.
{"material": "amorphous SiO₂/largely crystalline HfO₂ with an oxide layer of 75% Mo and 25% Dy", "family": "dipole layers between amorphous silica and largely crystalline hafnia", "design": {"dopant": "Mo", "codopant": "Dy", "share": 25}, "added_cations_1e14_per_cm2": {"Dy": 1.81, "Mo": 5.44}, "method": "Learned potentials made this structure. NEP89 quenched the two films, and PET-MAD relaxed them, and then, with every mass set to 25 u, melted the middle of the stack at 5000 K, held it at 3200 K for 4.5 ps, cooled it to 1400 K in 9 ps and then to 100 K, and relaxed it. r²SCAN in our DFT code at 500 eV (PAW, Γ point, dipole correction) then relaxed it for up to 12 steps, towards 0.12 eV/Å. Atoms tagged 0 stayed where the potentials put them, and those tagged 2 moved as one body. The undoped stacks' and crystalline oxides' values were calculated beforehand in our DFT code, with the same PAW files. A threshold shift is the vacuum step of a blank, which is the same stack with a layer of HfO₂, less this stack's. The learned potential is poor for open 4f shells, so it melted Y in place of Dy, and only the DFT relaxation tells the two apart. There Dy is trivalent, with its 4f electrons held in the core, so their levels are left out of the gap.", "check_against_measurements": "This method missed its check: for six elements, differences between mean shifts were 0.32 V off, where 0.25 was allowed and predicting no change gives 0.44. That supports a large change's direction, and not its size. The other quantities are unchecked. Measured with Dy alone, in other stacks: about −0.25 V from a 1 nm cap, of which an unknown share reached the interface (Van Elshocht et al., Journal of Vacuum Science and Technology B 27, 209, 2009). No measured shift was compared for Mo.", "limits": "There is no silicon channel, gate metal or fixed charge, and the layer was put at the interface by hand. The potentials have no explicit long-range electrostatics. PET-MAD's energies favour large dipoles more than r²SCAN's do, so it probably exaggerates differences between layers. The slab's free faces can set its gap. The melt's height is fixed by an assumed volume for each oxide, which the added thickness mostly repeats.", "note": "This is one small glass. Its step scatters from glass to glass by 0.6 to 1.2 V, depending on the layer, so only the mean of many is a prediction. A state's shares are as our DFT code divides it among the atoms, and another division would give other shares.", "caution": "Some of these results are doubtful; see the notes after them.", "zero_of_the_shifts": "The blank only adds HfO₂ to HfO₂, which should shift nothing, yet its vacuum step lies 0.26 ± 0.05 V from that of the stack with no layer, for an unknown cause. So the zero of these shifts is unsure by about that much, and those from the blank were mostly more negative than the measured ones. This layer's mean shift is negative from the blank and positive from the stack with no layer, so the calculation doesn't show which way it moves a threshold.", "threshold_shift_of_all_cells_V": {"mean": -0.153, "standard_error": 0.077, "cells": 123, "mean_from_the_stack_with_no_layer": 0.105}, "r2SCAN": {"vacuum_step_hafnia_less_silica_eV": -0.685, "slab_gap_eV": 1.712, "highest_filled_state_shares": {"Si": 0.04, "O": 0.94, "Hf": 0.0, "Mo": 0.01, "Dy": 0.01}, "lowest_empty_state_shares": {"Si": 0.0, "O": 0.4, "Hf": 0.02, "Mo": 0.58, "Dy": 0.0}, "threshold_shift_V": 0.288, "largest_force_left_eV_per_angstrom": 0.104, "dopants": {"Dy": {"effective_coordination_number": 4.87, "oxygen_bond_angstrom": 2.199, "share_of_its_oxygens_on_Si": 0.55, "share_of_its_oxygens_on_Hf": 0.18}, "Mo": {"effective_coordination_number": 4.13, "oxygen_bond_angstrom": 1.809, "share_of_its_oxygens_on_Si": 0.19, "share_of_its_oxygens_on_Hf": 0.52}}, "Si_O_Si_bridges": 43, "oxygens_on_one_Si": 10, "O_O_bonds": 0}, "structure_from_the_learned_potentials": {"cell_angstrom": [10.5, 10.5, 31.0], "elements": "Si O O Si Si Si Si O O Si Si O Si O O O O O O Si O O Si O O O O Si O Si O Si O O O O O O Si O O O Si O Si O Si Si O Si O Si Si O O Si O O O O O O O Si O Si O O O O O O O O O O Hf O O O O O O Hf Hf O Hf Hf Hf Hf O Hf O O Hf Hf Hf O O O O O O Hf Hf O O O O O O O Hf O O Hf O O O O O Hf O Hf O O O O O O O Hf O Hf O Hf Hf O O O Hf O Hf Hf O Mo O O O Mo O O O O O O Dy O Mo O O O O O O O O Mo Mo O Dy Mo O", "tags": "11100111110010101000110110011010100010101011100001110010100110110111010111121121121111111211121121112122112111212211122121112212122112112111221111111111111111111111111111111", "positions_angstrom": [[10.263, 0.166, 10.952], [5.586, 6.093, 11.695], [2.618, 8.544, 11.49], [3.596, 3.694, 6.456], [5.059, 10.08, 8.276], [8.27, 6.517, 16.177], [1.489, 5.62, 12.868], [10.45, 9.16, 11.543], [9.063, 3.556, 12.912], [1.235, 8.635, 12.37], [6.963, 6.134, 8.044], [6.933, 4.547, 8.334], [7.827, 8.021, 13.629], [4.485, 0.013, 5.066], [5.03, 4.018, 13.011], [4.47, 0.942, 7.58], [1.278, 0.716, 10.908], [0.477, 1.61, 7.723], [4.698, 9.013, 7.128], [1.615, 8.083, 6.915], [2.404, 2.323, 12.641], [10.213, 5.765, 9.198], [4.222, 6.594, 6.409], [9.222, 1.181, 11.675], [7.63, 3.31, 10.754], [10.227, 4.294, 7.065], [6.672, 10.283, 8.443], [3.965, 9.374, 11.087], [4.012, 4.439, 10.553], [5.058, 1.201, 6.063], [10.087, 3.302, 10.479], [3.952, 9.093, 5.665], [9.785, 10.454, 9.45], [4.401, 7.62, 5.128], [2.312, 8.982, 5.706], [0.42, 6.954, 6.843], [0.951, 7.186, 13.039], [8.428, 6.353, 7.341], [4.197, 3.23, 9.491], [5.656, 6.439, 7.152], [9.274, 8.645, 13.944], [4.059, 3.789, 8.004], [2.633, 1.468, 11.322], [3.201, 2.068, 9.962], [7.106, 3.188, 9.237], [4.502, 2.638, 5.612], [7.608, 0.792, 7.544], [0.862, 3.185, 7.54], [8.03, 2.126, 8.415], [6.372, 7.331, 11.056], [1.295, 9.624, 13.708], [0.456, 4.568, 10.039], [9.959, 5.845, 7.582], [2.048, 3.235, 6.44], [7.628, 7.616, 12.071], [10.395, 0.1, 7.977], [6.797, 7.0, 9.497], [1.39, 3.783, 8.967], [3.802, 5.15, 5.808], [4.107, 9.749, 9.525], [3.71, 0.289, 11.894], [8.996, 0.065, 7.115], [1.523, 1.076, 18.957], [4.37, 5.096, 11.974], [0.916, 9.347, 7.716], [8.974, 2.818, 11.535], [5.652, 2.553, 9.51], [5.355, 8.592, 11.331], [6.688, 1.162, 6.228], [1.114, 5.215, 11.335], [2.917, 7.122, 7.324], [7.596, 6.805, 14.718], [1.157, 0.654, 21.626], [10.123, 5.527, 21.012], [1.529, 3.657, 21.403], [6.89, 0.201, 25.934], [5.718, 1.526, 17.702], [7.685, 2.286, 17.608], [8.82, 5.978, 24.294], [9.61, 1.649, 15.438], [4.288, 2.604, 21.571], [10.084, 3.937, 23.553], [4.468, 2.105, 14.839], [7.187, 10.087, 21.157], [4.228, 3.648, 19.837], [7.0, 5.947, 20.062], [8.903, 6.871, 19.972], [7.061, 4.655, 18.087], [0.356, 2.285, 22.501], [5.417, 5.778, 24.804], [9.166, 7.494, 22.031], [5.772, 2.203, 22.945], [2.211, 6.679, 20.036], [3.73, 9.369, 24.762], [6.34, 8.714, 18.284], [10.456, 5.858, 22.994], [7.756, 7.556, 23.588], [7.115, 1.726, 21.316], [6.703, 9.131, 14.068], [5.002, 10.131, 17.417], [6.802, 4.779, 25.778], [9.867, 2.553, 20.699], [0.522, 7.479, 24.058], [5.65, 9.82, 24.744], [5.539, 6.713, 21.243], [6.524, 8.392, 22.113], [7.564, 2.644, 23.844], [6.34, 6.031, 23.01], [5.599, 3.69, 16.692], [3.71, 7.585, 22.35], [2.142, 2.441, 23.679], [2.032, 9.017, 18.936], [2.894, 0.513, 23.506], [6.215, 7.848, 24.914], [2.016, 1.415, 16.244], [0.354, 4.119, 19.737], [6.137, 3.143, 19.283], [6.535, 0.233, 23.127], [4.776, 4.065, 23.781], [4.84, 8.146, 19.842], [3.663, 6.509, 25.306], [3.058, 4.057, 22.733], [6.579, 0.297, 19.236], [3.129, 8.81, 20.867], [8.698, 9.235, 24.205], [10.042, 0.769, 23.649], [9.349, 0.672, 18.75], [9.054, 2.365, 25.883], [4.195, 5.162, 21.18], [1.99, 5.604, 23.271], [4.61, 1.255, 24.33], [8.66, 0.646, 16.754], [3.79, 10.343, 21.868], [8.332, 0.894, 24.764], [4.179, 9.87, 14.741], [10.371, 9.305, 22.925], [8.456, 4.02, 24.979], [9.171, 10.146, 21.294], [10.234, 8.277, 19.133], [0.074, 5.989, 18.597], [2.613, 7.637, 24.062], [1.608, 9.568, 23.81], [8.161, 2.182, 19.653], [0.286, 10.19, 19.942], [4.875, 5.284, 18.405], [3.866, 5.218, 16.838], [6.541, 0.803, 15.893], [2.824, 3.896, 16.468], [4.674, 5.48, 15.285], [5.472, 3.518, 14.72], [5.459, 8.003, 16.368], [2.663, 6.524, 17.365], [7.097, 3.104, 14.543], [7.478, 6.759, 17.637], [0.402, 3.17, 17.74], [0.896, 4.79, 14.079], [9.654, 3.678, 14.874], [9.759, 7.17, 16.111], [1.44, 7.262, 18.642], [2.35, 3.931, 19.029], [7.664, 8.522, 19.795], [7.63, 9.34, 16.874], [1.759, 7.983, 15.67], [10.42, 9.827, 16.379], [8.309, 4.888, 16.347], [1.12, 8.696, 21.339], [8.686, 4.158, 19.153], [0.231, 8.567, 15.227], [1.967, 2.28, 17.767], [3.125, 5.735, 12.76], [2.647, 0.882, 14.194], [5.683, 9.585, 15.565], [3.888, 2.168, 18.308]]}, "structure_after_r2SCAN": {"cell_angstrom": [10.5, 10.5, 31.0], "elements": "Si O O Si Si Si Si O O Si Si O Si O O O O O O Si O O Si O O O O Si O Si O Si O O O O O O Si O O O Si O Si O Si Si O Si O Si Si O O Si O O O O O O O Si O Si O O O O O O O O O O Hf O O O O O O Hf Hf O Hf Hf Hf Hf O Hf O O Hf Hf Hf O O O O O O Hf Hf O O O O O O O Hf O O Hf O O O O O Hf O Hf O O O O O O O Hf O Hf O Hf Hf O O O Hf O Hf Hf O Mo O O O Mo O O O O O O Dy O Mo O O O O O O O O Mo Mo O Dy Mo O", "tags": "11100111110010101000110110011010100010101011100001110010100110110111010111121121121111111211121121112122112111212211122121112212122112112111221111111111111111111111111111111", "positions_angstrom": [[10.346, 0.146, 10.974], [5.671, 6.098, 11.737], [2.754, 8.446, 11.441], [3.596, 3.694, 6.456], [5.059, 10.08, 8.276], [8.625, 6.286, 16.1], [1.63, 5.505, 12.843], [10.591, 9.137, 11.552], [9.2, 3.571, 12.828], [1.383, 8.548, 12.331], [6.963, 6.134, 8.044], [6.933, 4.547, 8.334], [8.111, 7.848, 13.611], [4.485, 0.013, 5.066], [5.303, 3.934, 12.995], [4.47, 0.942, 7.58], [1.341, 0.735, 10.977], [0.477, 1.61, 7.723], [4.698, 9.013, 7.128], [1.615, 8.083, 6.915], [2.59, 2.238, 12.727], [10.233, 5.776, 9.203], [4.222, 6.594, 6.409], [9.279, 1.161, 11.67], [7.607, 3.264, 10.77], [10.227, 4.294, 7.065], [6.672, 10.283, 8.443], [4.088, 9.309, 11.081], [4.168, 4.389, 10.571], [5.058, 1.201, 6.063], [10.036, 3.296, 10.372], [3.952, 9.093, 5.665], [9.852, 10.442, 9.473], [4.401, 7.62, 5.128], [2.312, 8.982, 5.706], [0.42, 6.954, 6.843], [1.108, 7.084, 12.981], [8.428, 6.353, 7.341], [4.237, 3.2, 9.479], [5.656, 6.439, 7.152], [9.549, 8.476, 13.956], [4.059, 3.789, 8.004], [2.727, 1.433, 11.366], [3.242, 2.055, 9.997], [7.11, 3.182, 9.232], [4.502, 2.638, 5.612], [7.608, 0.792, 7.544], [0.862, 3.185, 7.54], [8.03, 2.126, 8.415], [6.493, 7.298, 11.077], [1.557, 9.475, 13.688], [0.455, 4.556, 10.027], [9.959, 5.845, 7.582], [2.048, 3.235, 6.44], [7.804, 7.504, 12.05], [10.395, 0.1, 7.977], [6.842, 6.978, 9.502], [1.39, 3.783, 8.967], [3.802, 5.15, 5.808], [4.15, 9.707, 9.531], [3.807, 0.216, 11.894], [8.996, 0.065, 7.115], [2.045, 0.84, 18.954], [4.546, 4.999, 12.008], [0.916, 9.347, 7.716], [8.996, 2.79, 11.487], [5.676, 2.495, 9.452], [5.511, 8.593, 11.338], [6.688, 1.162, 6.228], [1.187, 5.107, 11.329], [2.917, 7.122, 7.324], [7.927, 6.583, 14.656], [1.726, 0.392, 21.587], [10.648, 5.259, 21.008], [2.095, 3.401, 21.38], [7.47, -0.069, 25.909], [6.204, 1.286, 17.719], [8.175, 2.046, 17.572], [9.4, 5.707, 24.269], [10.0, 1.398, 15.336], [4.837, 2.337, 21.55], [10.664, 3.667, 23.528], [4.829, 1.906, 14.696], [7.743, 9.828, 21.13], [4.727, 3.401, 19.83], [7.548, 5.721, 20.018], [9.456, 6.651, 19.989], [7.554, 4.421, 18.08], [0.925, 2.017, 22.472], [5.997, 5.507, 24.778], [9.737, 7.244, 22.012], [6.347, 1.942, 22.918], [2.769, 6.435, 19.989], [4.31, 9.099, 24.737], [6.842, 8.475, 18.258], [11.038, 5.584, 22.981], [8.336, 7.285, 23.563], [7.653, 1.487, 21.288], [6.991, 8.942, 14.083], [5.458, 9.902, 17.494], [7.382, 4.509, 25.752], [10.408, 2.3, 20.682], [1.102, 7.208, 24.033], [6.23, 9.55, 24.718], [6.087, 6.465, 21.234], [7.098, 8.129, 22.093], [8.144, 2.374, 23.819], [6.907, 5.769, 22.975], [6.024, 3.462, 16.629], [4.27, 7.334, 22.314], [2.722, 2.17, 23.654], [2.565, 8.777, 18.917], [3.474, 0.242, 23.481], [6.795, 7.578, 24.889], [2.469, 1.207, 16.241], [0.882, 3.876, 19.734], [6.637, 2.914, 19.257], [7.115, -0.037, 23.101], [5.356, 3.794, 23.755], [5.386, 7.905, 19.836], [4.243, 6.239, 25.281], [3.63, 3.78, 22.732], [7.132, 0.068, 19.22], [3.671, 8.559, 20.835], [9.278, 8.965, 24.18], [10.622, 0.499, 23.624], [9.872, 0.439, 18.706], [9.634, 2.094, 25.858], [4.767, 4.897, 21.173], [2.57, 5.333, 23.246], [5.19, 0.985, 24.305], [9.128, 0.402, 16.704], [4.371, 10.073, 21.838], [8.912, 0.623, 24.739], [4.48, 9.69, 14.827], [10.952, 9.042, 22.907], [9.036, 3.75, 24.954], [9.723, 9.892, 21.276], [10.768, 8.041, 19.103], [0.598, 5.762, 18.594], [3.193, 7.366, 24.036], [2.188, 9.297, 23.785], [8.698, 1.939, 19.616], [0.814, 9.952, 19.904], [5.349, 5.044, 18.391], [4.363, 5.012, 16.814], [6.903, 0.592, 15.892], [3.304, 3.708, 16.441], [5.151, 5.312, 15.267], [5.816, 3.326, 14.665], [5.842, 7.802, 16.392], [3.164, 6.341, 17.302], [7.416, 2.851, 14.435], [7.859, 6.529, 17.558], [0.894, 2.918, 17.774], [1.048, 4.691, 14.068], [9.898, 3.447, 14.757], [10.112, 6.927, 16.055], [1.965, 7.031, 18.615], [2.861, 3.71, 19.005], [8.204, 8.28, 19.755], [8.062, 9.126, 16.814], [2.105, 7.68, 15.533], [10.857, 9.582, 16.36], [8.683, 4.657, 16.278], [1.664, 8.438, 21.302], [9.198, 3.913, 19.116], [0.577, 8.316, 15.182], [2.47, 2.058, 17.77], [3.263, 5.57, 12.781], [2.958, 0.696, 14.179], [6.011, 9.389, 15.59], [4.382, 1.924, 18.302]]}, "notes_on_the_results": {"known_limit": "Where our DFT code holds a lanthanide's 4f shell in the core, it uses pslibrary's PAW files with an added f projector. That projector was set by agreement with VASP, so a repeat in VASP isn't wholly independent. "}, "run_times": ["melt and quench of 2 cells with the learned potential PET-MAD, 64 runs (173 atoms): 3,286 to 8,444 s each on 4 vCPUs (AMD EPYC, Intel Xeon).", "r²SCAN relaxation in our DFT code, 126 runs (173 atoms): 131 to 970 s each on 16 vCPUs (AMD EPYC, Intel Xeon).", "HSE06 single point in our DFT code, 4 runs (173 atoms): 811 to 1,374 s each on 16 vCPUs (AMD EPYC, Intel Xeon)."]}